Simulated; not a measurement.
{"formula": "C5H4CuN3O", "space_group": "Pnma", "property": "lattice thermal conductivity", "of": {"temperature_K": 600}, "method": {"name": "the phonons' Boltzmann equation with three-phonon, four-phonon and isotope scattering, and wave-like tunnelling between branches, on forces from r²SCAN+rVV10", "program": "The DFT code, phono3py 4.13 and FourPhonon 1.3, with our own scripts for the force constants", "known_error": "In our tests near 300 K, some in PBEsol, crystals that were too anharmonic for this method or had imaginary modes came out at 0.3 to 4 times the measured value."}, "notes": ["An element's sites are numbered in the order in which the structure lists them.", "Wavevectors q are in the reciprocal axes of the conventional cell.", "The remaining notes are on the crystal's structure and ground state.", "r²SCAN+rVV10 puts Cu's and Ag's filled d levels too high, so such a compound's gap is typically 0.6 to 1.1 eV too narrow, and can close."], "caution": "Some of these results are doubtful; see the notes after them.", "values": {"conductivity_W_per_m_K": null}, "structure": {"cell": {"a": 5.72, "b": 11.679, "c": 8.733}, "sites": [["Cu", "4c", 0.1832, 0.25, 0.147], ["C", "4c", 0.1208, 0.25, 0.4921], ["C", "8d", 0.0436, 0.5271, 0.8546], ["C", "8d", 0.1197, 0.0753, 0.9155], ["O", "4c", 0.1979, 0.25, 0.6192], ["N", "4c", 0.0411, 0.25, 0.3647], ["N", "8d", 0.077, 0.1039, 0.0623], ["H", "8d", 0.0771, 0.5498, 0.7364], ["H", "8d", 0.213, 0.1366, 0.8451]], "relaxed_in": "r²SCAN+rVV10", "starting_structure": "a measured one from the Crystallography Open Database"}, "ground_state": {"method": "r²SCAN+rVV10", "program": "dft", "energy_above_hull_meV_per_atom": 247, "magnetic_order": "none"}, "notes_on_the_results": {"notes": ["The conductivity isn't settled, since the calculation gives its phonons a mean width of 46.2% of their frequencies, counting none as over 100%, which is too wide for the method, whose limit is 8%. That width may be the method's error, since the crystal has stiff bonds, with phonons up to 3190 cm⁻¹, and where such bonds swing, as in a molecular ion, this method can overstate four-phonon scattering. Without four-phonon scattering, whose calculated rates are unsure once they are so high, the mean width would be 5.3%. The fitted force constants give no imaginary phonon.", "The solution itself came to 2.09 W/(m K), as a mean over directions. That and the figures below may be far off, and count as no values. In our tests, crystals that were too anharmonic mostly came out at 0.4 to 0.9 times their measured conductivities, but CuI at 4 times. The force constants were fitted to the forces in 36 randomly displaced supercells, with Born charges found by perturbation theory with r²SCAN.", "By direction, the solution came to 0.90 W/(m K) along a, 1.56 along b and 3.81 along c. These values by direction aren't settled, since the mesh of phonons is too coarse for them.", "The heat capacity is 2.68 MJ/(m³ K). In displacements as large as classical thermal motion's, the cubic forces are 20% of the harmonic ones. The strongest bonds set that figure, which says little of a loosely held atom. Over all the modes, most of which carry little heat, the phonons' widths are on average 46.2% of their frequencies, and would be 5.3% without four-phonon scattering. Four-phonon collisions make 63% of the scattering of those that carry the heat.", "Half of the heat is carried by phonons below 223 cm⁻¹, and nine tenths below 472, in a spectrum that reaches 3190 and whose widest gap runs from 2220 to 3176. Half is carried by free paths of over 0.43 nm, in modes that hold 2.3% of the heat capacity. Half is carried by phonons that are faster than 1.8 km/s, and half by those that live longer than 0.27 ps. These medians follow whichever modes still carry the heat, so more scattering can raise them.", "By frequency, in steps of 100 cm⁻¹ from zero, the shares of the heat are 28, 15, 32, 1, 17, 0 and 2%, with 4% above 700. By branch, counted from the lowest at each wavevector, the first 6 carry 10, 6, 8, 1, 0 and 1%, and the other 162 together 74%.", "These are the 8 modes with the largest shares of the heat on this mesh of 105 wavevectors, each with its number of equivalent wavevectors, its frequency, speed and lifetime, and their joint share: branch 3 at q = (0, 0, 1/5), ×2, 28 cm⁻¹, 3.3 km/s, 1.3 ps, 4.1%; branch 2 at q = (0, 0, 1/5), ×2, 16 cm⁻¹, 1.8 km/s, 3.4 ps, 3.1%; branch 64 at q = (3/7, 1/3, 2/5), ×8, 472 cm⁻¹, 1.7 km/s, 1.4 ps, 3.0%; branch 3 at q = (1/7, 0, 0), ×2, 29 cm⁻¹, 3.4 km/s, 0.75 ps, 2.8%; branch 1 at q = (0, 0, 1/5), ×2, 9 cm⁻¹, 1.5 km/s, 4.6 ps, 2.8%; branch 62 at q = (1/7, 1/3, 1/5), ×8, 454 cm⁻¹, 1.8 km/s, 0.98 ps, 2.3%; branch 1 at q = (1/7, 1/3, 2/5), ×8, 31 cm⁻¹, 1.8 km/s, 0.76 ps, 2.1%; branch 50 at q = (2/7, 1/3, 2/5), ×8, 273 cm⁻¹, 2.4 km/s, 0.41 ps, 1.8%. The modes nearest Γ also stand for the longer waves that the mesh misses, so their shares, and those of the lowest frequencies, depend on the mesh. The four-phonon rates are sampled at random, so the lifetime and share of a mode that is scattered mostly that way can be far off.", "It would be 21% higher without four-phonon scattering, 1% higher with one isotope of each element, and the same by relaxation times. Tunnelling between modes gives 96% of it, or 2.0 W/(m K), which is left out of the shares of the heat above. In grains of 100 nm, whose walls scatter every phonon, it is 2.09 W/(m K), or 100% as much. That includes 2.0 W/(m K) of tunnelling, which was calculated again with the walls' scattering added to the modes' widths. Of the heat in those grains, tunnelling aside, half is carried below 223 cm⁻¹ and nine tenths below 472, and the lowest three branches carry 24%. Tunnelling isn't calculated again for the mean values without four-phonon scattering and with one isotope of each element, but is held at 2.0 W/(m K).", "By the fitted force constants, the lowest optical mode at Γ is 44 cm⁻¹, with 44% of its kinetic energy on C (27% on C3 and 11% on C2), 42% on O and 10% on H; and the lowest mode of the waves that double the cell, at q = (0, 1/2, 0), is 20 cm⁻¹, moving the atoms mostly along a, with 41% of its kinetic energy on Cu, 27% on C (11% on C2) and 22% on N (14% on N2). Under 40 cm⁻¹ the fit can be off by tens of cm⁻¹, and can hide a weak instability. A mode can be low because its atoms are heavy, so these shares needn't show which atom is held most loosely.", "At 600 K its phonons are strongly damped. Heat then also shifts their frequencies, which is left out, and can change the value by a third or more. The widths and the four-phonon share may be too high, and the conductivity too low, since the crystal has stiff bonds, with phonons up to 3190 cm⁻¹, and where such bonds swing, as in a molecular ion, this method can overstate four-phonon scattering. Hydrogen's zero-point motion is large, and its effect on the force constants is left out. In our test, r²SCAN gave LiH 1.5 times its measured conductivity, and NaH 3 times a pressed pellet's.", "In its harmonic spectrum, by frozen waves, a mode at Γ or on the zone's boundary is too soft, beside the calculation's noise, to be sure of its frequency or that it's real.", "The remaining notes are on the crystal's structure and ground state.", "Its volume ends 6% smaller than in the measured structure from which it began."]}, "run_times": {"this_property": ["Drawing of randomly displaced supercells: 4 s on 4 vCPUs (AMD EPYC).", "r²SCAN+rVV10 single point, 40 runs: from 19 s (168 atoms, 6 k-points) to 63 s (280 atoms, 6 k-points) on 16 vCPUs, summing to 21 min.", "r²SCAN DFPT permittivity and Born charges with their ground state (56 atoms, 54 k-points, further k-points of its own for the field's response): 40 s on 16 vCPUs (AMD EPYC).", "phono3py and FourPhonon, phonon Boltzmann transport with three-phonon scattering and randomly sampled four-phonon processes, after a fit of force constants to given forces (56 atoms, 105 three-phonon q-points): 12 min on 16 vCPUs (Intel Xeon).", "Together these used 9.1 vCPU-hours."]}}